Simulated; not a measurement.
{"formula": "Mn2VSe4", "space_group": "C2/m", "property": "phonon spectrum", "method": {"name": "harmonic phonons by finite displacements in r²SCAN", "program": "The DFT code for the forces and phonopy 4.13 for the interpolation, with our own scripts for the force constants and sums", "known_error": "In our tests on crystals that r²SCAN makes magnetic metals, the highest optical frequency at Γ, without any longitudinal shift, was typically 4% from the measured one and at worst 19% (12 crystals), but it gave a stable ferromagnet (hcp Co) a large imaginary mode in two programs."}, "notes": ["The force constants are from frozen waves at 6 distinct wavevectors, on a superlattice that is at least 7 Å across.", "The electrons are smeared by 0.15 eV, which weakens any anomaly that comes from the Fermi surface.", "On a superlattice under 10 Å across the displacements may be off by 5% or more, since it has few of the long waves on which they rest.", "The sums over the modes are given whether or not the crystal survives to each temperature, and leave out anharmonicity, thermal expansion, the electrons' part and the spins' part.", "The k-points can move a metal's low modes far: in our tests a denser mesh raised one by half in one metal, and made a large imaginary one real in another.", "An instability that the Fermi surface causes between the calculated wavevectors could be missed, as could a weak one to a uniform strain.", "The Debye temperature is that of a Debye spectrum with the same mean frequency, and can lie far from the usual one, which rests on the sound waves.", "The dispersion's lines are in the reciprocal axes of the conventional cell, and run from Γ up to the wave that doubles the primitive cell. A point with * is interpolated, which is least sure for the lowest branches, and can make a real mode imaginary. On a superlattice under 10 Å across, a low mode with * can be off by half or more, as one was in our test of HfVGe.", "Wavevectors q are in the reciprocal axes of the conventional cell.", "The remaining notes are on the crystal's structure and ground state.", "Without a U, r²SCAN can turn an insulating sulfide or selenide with moments into a metal, as r²SCAN did GaV₄S₈ in our tests, though most such metals had no gap in HSE06 either.", "r²SCAN can give a metal moments that are too large, or that the real one lacks, and can choose the wrong order."], "values": {"has_imaginary_modes": false, "highest_frequency_cm-1": 243, "optical_frequencies_at_gamma_cm-1": [83, 88, 97, 107, 117, 134, 143, 152, 159, 162, 181, 181, 190, 196, 206, 207, 216, 242], "frequencies_at_zone_boundary_cm-1": {"q = (1, 0, 1/2)": [45, 50, 68, 82, 83, 92, 109, 110, 124, 145, 148, 159, 165, 181, 185, 191, 198, 203, 212, 215, 240], "q = (0, 0, 1/2)": [51, 55, 58, 72, 85, 102, 108, 117, 136, 142, 144, 153, 166, 185, 185, 190, 192, 202, 215, 228, 235], "q = (1, 0, 0)": [51, 60, 64, 72, 92, 94, 105, 118, 122, 122, 134, 165, 169, 185, 186, 193, 201, 203, 219, 225, 238], "q = (1/2, 1/2, 0)": [72, 87, 91, 104, 112, 118, 122, 126, 129, 131, 144, 161, 170, 185, 186, 195, 203, 204, 210, 213, 227], "q = (1/2, 1/2, 1/2)": [79, 86, 87, 96, 110, 112, 118, 124, 126, 130, 135, 171, 180, 182, 185, 197, 197, 207, 212, 215, 238]}, "dispersion_cm-1": {"(ζ, 0, 0)": {"ζ = 0": [0, 0, 0, 83, 88, 97, 107, 117, 134, 143, 152, 159, 162, 181, 181, 190, 196, 206, 207, 216, 242], "ζ = 1/4*": [15, 19, 31, 80, 90, 97, 107, 116, 133, 139, 146, 156, 171, 182, 183, 190, 197, 204, 206, 218, 242], "ζ = 1/2*": [30, 36, 59, 74, 92, 94, 109, 113, 125, 132, 149, 151, 179, 183, 185, 189, 199, 203, 208, 222, 242], "ζ = 3/4*": [43, 52, 66, 78, 87, 94, 107, 116, 121, 125, 141, 159, 175, 185, 186, 191, 201, 201, 215, 225, 239], "ζ = 1": [51, 60, 64, 72, 92, 94, 105, 118, 122, 122, 134, 165, 169, 185, 186, 193, 201, 203, 219, 225, 238]}, "(0, ζ, 0)": {"ζ = 0": [0, 0, 0, 83, 88, 97, 107, 117, 134, 143, 152, 159, 162, 181, 181, 190, 196, 206, 207, 216, 242], "ζ = 1/4*": [47, 53, 80, 103, 104, 113, 113, 121, 121, 137, 142, 146, 168, 180, 191, 198, 200, 207, 208, 217, 228], "ζ = 1/2*": [72, 84, 93, 106, 112, 118, 119, 127, 128, 133, 145, 156, 171, 187, 187, 199, 202, 205, 206, 215, 224], "ζ = 3/4*": [65, 72, 77, 88, 98, 106, 112, 129, 134, 140, 146, 161, 168, 189, 195, 196, 198, 206, 209, 210, 223], "ζ = 1": [51, 60, 64, 72, 92, 94, 105, 118, 122, 122, 134, 165, 169, 185, 186, 193, 201, 203, 219, 225, 238]}, "(0, 0, ζ)": {"ζ = 0": [0, 0, 0, 83, 88, 97, 107, 117, 134, 143, 152, 159, 162, 181, 181, 190, 196, 206, 207, 216, 242], "ζ = 1/8*": [13, 17, 34, 82, 87, 99, 102, 117, 135, 143, 150, 155, 170, 181, 182, 188, 195, 205, 207, 219, 241], "ζ = 1/4*": [26, 34, 64, 76, 85, 92, 102, 120, 135, 143, 148, 155, 176, 182, 183, 184, 194, 203, 210, 225, 237], "ζ = 3/8*": [40, 49, 66, 78, 85, 93, 105, 120, 135, 142, 145, 154, 170, 184, 184, 187, 193, 202, 213, 229, 234], "ζ = 1/2": [51, 55, 58, 72, 85, 102, 108, 117, 136, 142, 144, 153, 166, 185, 185, 190, 192, 202, 215, 228, 235]}}, "density_of_states": {"bin_width_cm-1": 20, "percent_of_modes": [0, 1, 3, 7, 11, 13, 14, 8, 6, 16, 16, 6, 0]}, "mean_frequency_cm-1": 148, "mean_frequency_by_element_cm-1": {"Mn": 158, "V": 176, "Se": 136}, "debye_temperature_of_the_mean_frequency_K": 283, "widest_gap_cm-1": 0, "zero_point_energy_meV_per_atom": 27.4, "vibrational_free_energy_meV_per_atom": {"50 K": 27, "100 K": 23, "200 K": 2, "298 K": -30, "600 K": -172, "1000 K": -420}, "vibrational_entropy_J_per_K_mol_atoms": {"50 K": 3.8, "100 K": 12.6, "200 K": 26.7, "298 K": 35.9, "600 K": 53.0, "1000 K": 65.6}, "isochoric_heat_capacity_J_per_K_mol_atoms": {"50 K": 8.1, "100 K": 17.2, "200 K": 22.5, "298 K": 23.8, "600 K": 24.7, "1000 K": 24.8}, "isochoric_specific_heat_at_298_K_J_per_g_K": 0.349, "mean_on_site_force_constant_N_per_m": {"Mn": 90, "V": 101, "Se": 96}, "rms_displacement_along_one_axis_at_298_K_Å": {"Mn": 0.102, "V": 0.096, "Se": 0.096}, "rms_displacement_along_one_axis_at_0_K_Å": {"Mn": 0.048, "V": 0.047, "Se": 0.043}, "rms_displacement_by_axis_at_298_K_Å": {"Mn": {"a": 0.1, "b": 0.109, "c": 0.095}, "V": {"a": 0.092, "b": 0.094, "c": 0.101}, "Se": {"a": 0.1, "b": 0.097, "c": 0.092}}}, "structure": {"cell": {"a": 13.185, "b": 3.768, "c": 6.48, "beta": 117.35}, "sites": [["Mn", "4i", 0.268, 0, 0.289], ["V", "2a", 0, 0, 0], ["Se", "4i", 0.1136, 0, 0.4404], ["Se", "4i", 0.3683, 0, 0.0218]], "relaxed_in": "r²SCAN", "starting_structure": "a calculated one from the Alexandria database"}, "ground_state": {"method": "r²SCAN", "program": "dft", "energy_above_hull_meV_per_atom": 33, "magnetic_order": "ferromagnetic"}, "notes_on_the_results": {"notes": ["The zone's boundary is listed only where a wave doubles the cell. The softest mode there has 70% of its kinetic energy on Se and 24% on Mn. Se moves furthest.", "The spectrum has no gap wider than 6 cm⁻¹.", "The forces are those of its calculated ferromagnetic order at 0 K."]}, "run_times": {"this_property": ["r²SCAN single point, 65 runs (spin-polarised): from 38 s (7 atoms, 672 k-points) to 4.2 min (14 atoms, 336 k-points) on 16 vCPUs, summing to 1.9 h.", "phonopy, phonon spectrum and thermal properties from given force constants (7 atoms): 2 s on 4 vCPUs (AMD EPYC).", "phonopy, phonon density of states from given force constants (7 atoms): 2 s on 4 vCPUs (AMD EPYC).", "phonopy, phonon dispersion from given force constants (7 atoms): 2 s on 4 vCPUs (AMD EPYC).", "Together these used 30 vCPU-hours."]}}